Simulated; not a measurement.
{"material": "amorphous Al₅₄Y₃₂Sr₁₄ oxide", "nominal_atomic_percent": {"Al": 22.22, "O": 58.85, "Sr": 5.76, "Y": 13.17}, "how_its_cells_were_made": "The learned potential PET-MAD-S 1.6 cooled 6 melts of about 102 atoms (starting temperature 3800 to 4200 K) at 83 to 92 K/ps, with its pressure corrected to DFT's, to 45% of their starting temperature, and then to 300 K in a few ps. VASP, in r²SCAN+rVV10 without spin, then relaxed each glass's atoms and volume at 0 K. Springs kept the hot anions from pairing. So fast a quench leaves more disorder than a real glass has, and the composition may really crystallise or unmix.", "cell": "Number 2 of 6. One cell's values scatter about the glass's.", "atoms_in_the_cell": {"Al": 22, "O": 60, "Sr": 6, "Y": 14}, "structure": {"method": "A learned potential's quench, last relaxed in r²SCAN+rVV10 by our DFT code.", "cubic_cell_side_angstrom": 11.001, "positions_angstrom": {"Al": [[8.74, 4.11, 1.98], [8.72, 9.72, 2.79], [0.28, 0.45, 9.37], [7.17, 8.03, 8.66], [9.87, 9.03, 9.75], [2.8, 4.15, 10.27], [6.08, 5.32, 3.5], [5.89, 2.87, 2.31], [2.76, 1.21, 4.57], [10.1, 3.03, 7.92], [10.09, 7.38, 1.18], [4.09, 6.76, 5.43], [1.13, 6.84, 9.69], [5.47, 1.3, 10.39], [6.92, 6.05, 6.55], [7.23, 3.67, 8.76], [0.4, 10.36, 3.94], [0.06, 1.02, 6.32], [7.04, 9.56, 0.25], [3.41, 4.41, 4.22], [5.32, 7.89, 2.65], [3.44, 9.78, 2.64]], "O": [[1.01, 0.78, 4.79], [8.26, 7.2, 5.81], [10.82, 6.22, 5.24], [3.63, 5.11, 5.86], [8.03, 8.55, 10.13], [3.32, 10.18, 0.88], [7.91, 10.49, 1.42], [2.8, 7.92, 5.57], [7.81, 6.5, 8.1], [5.86, 8.5, 0.98], [3.53, 7.91, 2.14], [10.74, 2.26, 9.36], [9.88, 8.69, 7.92], [7.02, 5.05, 5.01], [6.47, 0.9, 6.37], [9.4, 8.06, 2.8], [4.17, 5.28, 10.64], [8.39, 2.83, 7.71], [5.59, 7.52, 9.31], [3.81, 1.33, 9.84], [4.83, 3.98, 3.26], [2.44, 7.68, 10.53], [4.73, 6.48, 3.86], [9.37, 4.12, 3.6], [0.05, 9.22, 5.24], [5.27, 1.96, 0.99], [3.37, 0.65, 3.01], [6.98, 4.26, 2.04], [10.87, 2.75, 6.37], [2.38, 3.47, 0.88], [4.93, 9.4, 3.59], [0.76, 7.18, 1.76], [9.32, 5.71, 1.33], [9.48, 10.93, 9.66], [10.44, 7.09, 10.23], [7.17, 9.42, 7.57], [2.15, 5.35, 3.4], [10.1, 9.15, 0.61], [6.39, 2.16, 9.19], [8.03, 4.34, 10.14], [9.75, 2.93, 1.17], [10.11, 10.88, 2.9], [10.4, 4.71, 8.25], [1.67, 9.57, 3.04], [3.04, 4.02, 8.53], [2.54, 2.95, 4.64], [0.94, 0.37, 7.68], [6.79, 1.92, 3.42], [7.72, 9.95, 4.21], [3.4, 9.35, 8.25], [1.23, 6.91, 7.96], [0.84, 0.57, 0.2], [0.68, 9.58, 9.53], [5.4, 7.02, 6.57], [6.13, 10.65, 10.18], [1.37, 5.25, 10.41], [3.88, 0.55, 5.68], [6.8, 6.77, 2.71], [6.13, 4.59, 7.72], [9.39, 0.48, 6.45]], "Sr": [[4.35, 2.13, 7.51], [1.43, 4.64, 6.7], [6.78, 6.15, 0.21], [0.62, 3.42, 3.08], [4.9, 9.49, 6.57], [8.19, 2.67, 5.26]], "Y": [[2.69, 6.1, 1.29], [7.72, 0.57, 8.13], [10.2, 4.45, 10.45], [1.23, 7.43, 4.05], [8.84, 9.38, 6.0], [9.7, 0.72, 0.79], [5.91, 0.28, 4.33], [1.29, 9.25, 0.69], [1.44, 9.11, 7.41], [9.93, 6.63, 7.34], [4.23, 9.05, 10.19], [8.88, 6.28, 3.99], [4.44, 5.8, 8.39], [2.92, 1.36, 0.81]]}}, "density": {"method": "The volume that VASP's r²SCAN+rVV10 gave after the learned potential's quench.", "known_error": "It was 4% from the measured density (root mean square) in 45 oxide glasses and dense films.", "g_per_cm3": 4.15}, "thermal_conductivity": {"method": "Calculated by the harmonic theory of Allen and Feldman, in r²SCAN+rVV10 without spin, by our plane-wave PAW DFT code. That relaxed the cell's atoms again at its volume, to 0.003 eV/Å, and found its force constants by perturbation theory, at 500 eV and Γ. They were interpolated to 4×4×4 wavevectors, with the long-ranged forces of the Born charges. A mode's diffusivity sums its couplings to the others by the heat flux, and we gave that sum's delta function a Gaussian's standard deviation of 1.2 meV, which is four spacings of the lower half of the modes. The modes have Bose–Einstein statistics, and the structure is frozen at every temperature. Anharmonicity, the long free paths of sound waves, any electrons' heat and a film's interfaces are left out.", "known_error": "It usually reads low, and it failed its check on films. For about 55 bulk oxide glasses at room temperature, it gave a median 0.8 of the measured value, and 0.65 to 1.1 for eight in ten. About a quarter of those were measured as diffusivities, which we multiplied by our own heat capacities. For 19 oxide and nitride films the median was 0.8 too, but that range was 0.5 to 1.6, and it predicted the changes between one laboratory's films no better than assuming none. In–Zn and In–Ga–Zn oxides read 0.45 to 0.75, and no oxide of Hf or Zr could be checked. Other temperatures are nearly unchecked, and the cold values can be much lower still, as Si₃N₄'s was at 100 K.", "at_300_k_w_per_m_k": 0.9, "along_x_y_and_z_at_300_k_w_per_m_k": [0.9, 0.908, 0.893], "by_temperature_w_per_m_k": {"100 K": 0.419, "150 K": 0.603, "200 K": 0.737, "250 K": 0.832, "300 K": 0.9, "400 K": 0.986, "500 K": 1.03, "600 K": 1.06}}, "dielectric_response": {"method": "Perturbation theory in r²SCAN+rVV10 by our DFT code, on a shifted 2×2×2 mesh, with the ions' part from the harmonic modes at Γ. One soft mode can dominate that part in a cell.", "known_error": "These weren't themselves checked against measurements. In 356 oxide cells both constants were a median 2% above those of a method in VASP, whose static constant erred by about 25% against measured oxides. That one was 1.6 to 1.8 times too high for five of nine films with much La or Zr, and only 0.4 to 0.6 of the four highest measured constants, those of Nb₂O₅, SrTa₂O₆, LaLuO₃ and a bismuth borate.", "electronic_dielectric_constant": 3.23, "static_dielectric_constant": 12.4, "mean_born_charges_e": {"Al": 2.67, "O": -2.06, "Sr": 2.48, "Y": 3.58}}, "run_times": ["r²SCAN+rVV10 relaxation, perturbation theory with a field and Allen–Feldman sums in our DFT code (102 atoms): 480 s on 16 vCPUs (AMD EPYC)."]}